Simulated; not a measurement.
{"formula": "Lu2Mo3O12", "space_group": "Pbcn", "property": "effective masses", "method": {"name": "r²SCAN without spin–orbit coupling or phonons, as the bare bands' conductivity masses, averaged over each edge's carriers at 300 K", "program": "The DFT code and BoltzTraP2 26.3.1", "known_error": "We have no test on bands as narrow as its holes', whose masses depend strongly on the functional, and whose real carriers often hop as small polarons, while in our tests the electrons' masses of 12 semiconductors were 8% off HSE06's."}, "notes": ["A carrier's mass is the harmonic mean over directions.", "The distance to the next band is the least at one k-point, among the states within 0.1 eV of the edge.", "A density-of-states mass gives the effective density of states at 300 K, and can lie under the conductivity mass where a band isn't parabolic.", "r²SCAN puts lutetium's filled 4f level too high, so it may form the valence top here or mix into it, where a real crystal's doesn't.", "Values are capped at 50 mₑ. A heavier mass is only rough, and the interpolation's noise can make it far too light.", "Coordinates of k are in the reciprocal axes of the conventional cell.", "The remaining notes are on the crystal's structure and ground state.", "In a wide-gap oxide of Ti, V, Nb, Ta, Mo or W, the gap in r²SCAN is typically 0 to 15% below the measured edge of absorption, by our tests."], "caution": "Some of these results are doubtful; see the notes after them.", "values": {"electron_mass_mₑ": 2.0, "electron_masses_by_direction_mₑ": {"along b": 1.4, "along c": 1.4, "along a": 22}, "electron_density_of_states_mass_mₑ": 3.5, "effective_density_of_conduction_states_at_300_K_per_cm3": 1.6e+20, "conduction_bottom_at": "zone-boundary point k = (0, 0.5, 0)", "distance_to_the_next_conduction_band_eV": 0.0, "hole_mass_mₑ": 47, "hole_masses_by_direction_mₑ": {"along c": 28, "along b": "over 50", "along a": "over 50"}, "hole_density_of_states_mass_mₑ": 20, "effective_density_of_valence_states_at_300_K_per_cm3": 2.2e+21, "valence_top_at": "Γ", "distance_to_the_next_valence_band_eV": 0.0}, "structure": {"cell": {"a": 13.753, "b": 9.877, "c": 9.982}, "sites": [["Lu", "8d", 0.1183, 0.2492, 0.0338], ["Mo", "4c", 0, 0.974, 0.25], ["Mo", "8d", 0.1439, 0.3939, 0.383], ["O", "8d", 0.0312, 0.3221, 0.4268], ["O", "8d", 0.0602, 0.1286, 0.8682], ["O", "8d", 0.0858, 0.0778, 0.1684], ["O", "8d", 0.1399, 0.4298, 0.9102], ["O", "8d", 0.1668, 0.3616, 0.2122], ["O", "8d", 0.2364, 0.3216, 0.4826]], "relaxed_in": "r²SCAN", "starting_structure": "a calculated one from the Materials Project"}, "ground_state": {"method": "r²SCAN", "program": "dft", "energy_above_hull_meV_per_atom": 0, "magnetic_order": "none"}, "notes_on_the_results": {"notes": ["Two bands meet at the conduction bottom, to within 5 meV.", "Holes, whose edge lies at Γ: 28.3 mₑ along c, 64 along b and 82 along a, with a harmonic mean of 47.4. Their density-of-states mass, with all bands and valleys, is 20.0 mₑ. At the edge's own wavevector, the next band lies 0.02 eV lower. Among the states within 0.1 eV of the edge, that vertical distance falls to zero.", "With spin–orbit coupling the valence top is at a point near k = (0, 0, 0.17), so the holes' masses may differ from these."]}, "run_times": {"this_property": ["r²SCAN single point with band energies, 8 runs (68 atoms, 8 k-points): from 13 s (bands at 1 k-point) to 4.1 min (bands at 195 k-points) on 16 vCPUs (AMD EPYC), summing to 23 min.", "BoltzTraP2, band interpolation and Boltzmann transport (68 atoms, 51 bands, 261 irreducible k-points): 7 s on 4 vCPUs (AMD EPYC).", "Together these used 6.0 vCPU-hours."]}}